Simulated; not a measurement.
{"formula": "Tm2OsB6", "space_group": "Pbam", "property": "optical response and colour of a metal", "method": {"name": "r²SCAN", "program": "our DFT code", "known_error": "In our tests on 21 metals, its reflectance near 633 nm missed the measured one by 4 percentage points in the median, but by 19 to 28 in copper, TiN and AuAl₂, and in an earlier test by 38 in VN."}, "notes": ["The spectrum is that of independent particles, without local fields or spin–orbit coupling. The free electrons' damping isn't calculated, but taken as 0.1 eV. The transitions between bands are smeared by 0.1 eV, and their lifetimes, which would smooth peaks and dips, are left out.", "A reflectance is a flat surface's at normal incidence, and the colour is that of its mirror reflection in daylight. They and ε are means over polarisations. The film is free-standing and has that mean ε, and the sunlight is AM1.5G. The sphere is far smaller than the wavelength, and a value for a range is a mean over photon energy.", "The 4f electrons of Tm are held in the core, so every transition from or to them is missing.", "The lowest plasmon is taken as the first energy at which ε₁ rises through zero with an ε₂ under 2, or under 5 if that zero is sharp. The strongest peak of energy loss can lie far higher. Over 8 eV ε₁ often grazes zero, so the plasmon can be many eV wide, and another zero could have counted. Its energy hasn't been tested against measurement.", "The remaining notes are on the crystal's structure and ground state.", "Tm is calculated as trivalent, with its 4f electrons held in the core, so their moment and levels are left out. Its PAW file is pslibrary's, regenerated with an added f projector that was set by agreement with VASP.", "The ground state's values with spin–orbit coupling are our DFT code's without it, plus the changes that VASP finds in r²SCAN, since our DFT code can't add it with our PAW files that hold 4f electrons in the core."], "values": {"unscreened_plasma_energy_of_free_electrons_eV": 1.73, "least_unscreened_plasma_energy_over_polarisations_eV": 1.29, "polarisation_of_plasmon_and_onset": "along b", "lowest_plasmon_eV": 20.96, "interband_onset_eV": null, "reflectance_percent": {"450 nm": 44, "550 nm": 45, "633 nm": 44, "650 nm": 43}, "permittivity_at_633_nm": {"ε1": 15, "ε2": 13}, "interband_ε2": {"0.5 eV": 16, "0.75 eV": 11, "1 eV": 10, "1.25 eV": 10, "1.5 eV": 12, "2 eV": 14, "3 eV": 15, "5 eV": 9.9}, "colour_CIELAB": {"L*": 73, "a*": -1, "b*": 0, "C*": 1}, "sunlight_absorbed_by_an_opaque_piece_percent": 57, "daylight_through_a_10_nm_film_percent": 27, "width_of_hyperbolic_range_eV": 0.0, "absorption_of_a_small_sphere_in_water_um2_per_um3": {"400 to 700 nm": 9.2, "700 to 1350 nm": 3.2}, "mean_interband_ε2_from_800_to_2500_nm": 11}, "structure": {"cell": {"a": 9.046, "b": 11.409, "c": 3.609}, "sites": [["Tm", "4g", 0.0561, 0.1264, 0], ["Tm", "4g", 0.1792, 0.414, 0], ["Os", "4g", 0.1372, 0.6787, 0], ["B", "4h", 0.018, 0.2868, 0.5], ["B", "4h", 0.0533, 0.5666, 0.5], ["B", "4h", 0.1085, 0.9699, 0.5], ["B", "4h", 0.1312, 0.815, 0.5], ["B", "4h", 0.2089, 0.2337, 0.5], ["B", "4h", 0.2482, 0.5796, 0.5]], "relaxed_in": "r²SCAN", "starting_structure": "a calculated one from the Materials Project"}, "ground_state": {"method": "r²SCAN", "program": "our DFT code", "energy_above_hull_meV_per_atom": 0, "magnetic_order_without_4f_moments": "none"}, "notes_on_the_results": {"notes": ["The free electrons' plasma energy is 1.73 eV (1.9 along a, 1.9 along b and 1.3 along c). The plasmon is given for light polarised along b, where the crystal conducts best. That polarisation's ε₁ first rises through zero at 0.37 eV, but with an ε₂ of 17 that is too damped to count as a plasmon. The lowest zero that is sharp, or has little loss, is the plasmon at 20.96 eV.", "Up to 8 eV, the mean ε₂ of the transitions between bands has a local peak of 16 at 2.5 eV. For light polarised along b, the ε₂ of the transitions between bands is already over 1 at 0.3 eV, the lowest energy that is looked at, so no onset is given. A clear window, in which it stays under 1 just above the plasmon, is looked for only where the plasmon lies under 5 eV.", "At 633 nm, depending on the polarisation, it reflects 43% along a, 46% along b and 43% along c, a contrast of 3 points.", "The absorption of a small sphere of it in water has no strong, clear peak between 0.5 and 5 eV, but rises to 36 μm² per μm³ by 5 eV. The sphere's plasmon needs ε₁ near −3.5 and a small ε₂.", "From 6.97 eV to 8 eV, the highest that is looked at, ε₁ is negative for one polarisation and positive for another, and that is the widest of several such stretches. But to count as hyperbolic it has to be larger in size than ε₂ in both, and no such range is 0.05 eV wide. Within that stretch it comes nearest at 7.84 eV, where ε is 1.8 + 7.6i along a, 2.0 + 7.9i along b and −0.84 + 7.7i along c."]}, "run_times": {"this_property": ["Our DFT code, r²SCAN single point with independent-particle optics (36 atoms, 162 k-points, 298 bands, k·p interpolation between the k-points): 2.0 min on 16 vCPUs (AMD EPYC)."]}}